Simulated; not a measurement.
{"formula": "Sr3B2S6", "space_group": "C2/c", "property": "point defect", "of": {"defect": "S vacancy", "site": ["S", "8f", 0.0744, 0.2027, 0.9294]}, "method": {"name": "DD-RSH-CAM supercell at one k-point, with the atoms held where r²SCAN left them after a search in PBEsol, and corrected for its size", "program": "VASP 6.6.1, with our DFT code for the band gap and the permittivities, and pydefect 0.10.1 for the correction", "known_error": "Seven anion vacancies' levels were 0.2 eV from measured ones on average."}, "notes": ["The remaining notes are on the crystal's structure and ground state.", "The gap in r²SCAN is typically 20 to 30% too narrow, by our tests."], "caution": "Some of these results are doubtful; see the notes after them.", "values": {"host_band_gap_eV": 4.23, "stable_charges": [2, 1, 0, -1], "transition_levels": [{"charges": "+2/+1", "above_valence_band_eV": 2.24, "below_conduction_band_eV": 1.99}, {"charges": "+1/0", "above_valence_band_eV": 2.56, "below_conduction_band_eV": 1.66}, {"charges": "0/-1", "above_valence_band_eV": 3.84, "below_conduction_band_eV": 0.39}]}, "structure": {"cell": {"a": 10.241, "b": 6.646, "c": 15.512, "beta": 102.3}, "sites": [["Sr", "4e", 0, 0.0192, 0.25], ["Sr", "8f", 0.1628, 0.4862, 0.5868], ["B", "8f", 0.1386, 0.3967, 0.8649], ["S", "8f", 0.0744, 0.2027, 0.9294], ["S", "8f", 0.111, 0.3416, 0.3923], ["S", "8f", 0.2218, 0.3069, 0.7801]], "relaxed_in": "r²SCAN", "starting_structure": "a measured one from the Crystallography Open Database"}, "ground_state": {"method": "r²SCAN", "program": "our DFT code", "energy_above_hull_meV_per_atom": 0, "magnetic_order": "none"}, "notes_on_the_results": {"notes": ["Charges from +2 to −2 were calculated, in a supercell of 66 atoms whose images lie 10.2 Å apart. There, at one mean-value k-point, away from Γ, VASP relaxed eleven defect structures with PBEsol, and then, with r²SCAN, the best at each charge that the defect held. A relaxation stops, often at its first step in the second functional, once it is predicted to gain under 4 meV more in the first or 8 meV in the second, and that gain is counted. One that runs out of steps may have up to 50 meV left. The size correction (after Kumagai and Oba) uses a static permittivity of 8.8 to 9.2 by axis. Of three sites it is on the one that is lowest at a charge of +2, by 0.20 and 0.45 eV in PBEsol. Its other charges were started only there, and on another site its levels may differ.", "VASP then ran DD-RSH-CAM on five of the defect's structures and on the perfect cell, with the atoms held. Those are the states that were stable in r²SCAN or might become so, and the hybrid hasn't tested any other charge. The valence-band top is the perfect cell's highest level, moved by r²SCAN's step from its k-point to the true top, and the gap of 4.2 eV is DD-RSH-CAM's by our DFT code. DD-RSH-CAM's share of exact exchange falls from 100% at short range to 24% at long range, which is the inverse of the crystal's electronic permittivity, and is half way between at 0.4 Å.", "As the Fermi level rises through the gap, the defect's charge goes from +2 to +1, then 0, then −1. (+2/+1) lies 2.24 eV above the valence-band top and 1.99 eV below the conduction-band bottom. (+1/0) lies 2.56 eV above the valence-band top and 1.66 eV below the conduction-band bottom. (0/−1) lies 3.84 eV above the valence-band top and 0.39 eV below the conduction-band bottom.", "Counting from the valence-band top, the study from r²SCAN's energies, in HSE06's gap of 3.3 eV, has (+2/+1) at 1.61 eV; (+1/0) at 1.96 eV; (0/−1) at 3.14 eV. That puts (+2/+1) 1.69 eV, (+1/0) 1.34 eV and (0/−1) 0.16 eV below HSE06's conduction-band bottom.", "At a charge of +2, its nearest B (at first 1.84 Å away) moves about 0.6 Å outwards. At a charge of +1, with one unpaired electron and 63% of the atoms' spin on one B, its nearest B (at first 1.84 Å away) moves about 0.05 Å outwards. At a charge of 0, its nearest B (at first 1.84 Å away) moves about 0.2 Å inwards. At a charge of −1, with one unpaired electron and 56% of the atoms' spin on one B, its nearest B (at first 1.84 Å away) moves about 0.1 Å inwards.", "In the study in r²SCAN, the last electron at a charge of −1 is bound hardly more deeply, if at all, than one that traps itself in the perfect crystal, which gains perhaps 0.20 eV with its self-interaction avoided. So it may belong or pass to the host, and that charge may not be stable."]}, "run_times": {"this_property": ["Our DFT code, r²SCAN DFPT permittivity and Born charges with their ground state (22 atoms, 32 k-points, further k-points of its own for the field's response): 33 s on 16 vCPUs (AMD EPYC).", "Our DFT code, RPA@r²SCAN dielectric matrix at one q-point with its ground state (22 atoms, 3 k-points, 2,151 empty bands, 100 eV screening cutoff): 1.9 min on 16 vCPUs (AMD EPYC).", "Our DFT code, DD-RSH-CAM single point (22 atoms, 30 k-points): 1.9 min on 32 vCPUs (AMD EPYC).", "Our DFT code, DD-RSH-CAM's screened stand-in single point with band energies (22 atoms, 30 k-points, bands at 4 k-points): 3.0 min on 32 vCPUs (AMD EPYC).", "Our DFT code, r²SCAN single point (22 atoms, 24 k-points): 12 s on 4 vCPUs (AMD EPYC).", "Our DFT code, HSE06 single point with band energies (22 atoms, 30 k-points, bands at 4 k-points): 2.3 min on 32 vCPUs (AMD EPYC).", "Our DFT code, r²SCAN single point with band energies (22 atoms, 36 k-points, bands at 4 k-points): 18 s on 4 vCPUs (AMD EPYC).", "Our DFT code, r²SCAN DFPT Γ-point phonons, permittivity and Born charges with their ground state (22 atoms, 32 k-points, further k-points of its own for the field's response): 81 s on 16 vCPUs (AMD EPYC).", "pydefect, finite-size charge corrections, 18 runs: 2 to 4 s each on 4 vCPUs (AMD EPYC), summing to 42 s.", "Its runs, timed or not, include those on the perfect crystal, and the semilocal search for the defect's structures."]}}